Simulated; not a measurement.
{"material": "amorphous Al₂SiO₅", "defect": "holes trapped by the film itself, singly and as a closed-shell pair", "method": "These results are calculated by density functional theory, in the hybrid HSE06 unless a key names another functional. The film is modelled by 6 periodic cells, with no surface, which were chosen from 8 for a low energy, a wide gap and few dangling bonds. First the learned potential PET-MAD-S 1.6 quenched them from the melt at about 70 K/ps, with springs to keep hot anions from pairing. r²SCAN then aged each by keeping whichever of over 100 local disturbances lowered it, and r²SCAN+rVV10 relaxed it to zero stress. Plain r²SCAN then relaxed its atoms once more. Each site is one cell, with the deepest trap that was found in it at each charge. A pair can lie elsewhere than a single carrier, or switch several bonds, so U needn't be one trap's. Our plane-wave PAW DFT code relaxed each charge at fixed volume and spin, first in r²SCAN (500 eV) from distorted starts and from the neighbouring charges' structures, and then in HSE06 (450 eV) from the best of those, at the k-point (¼, ¼, ¼), with Γ too for the band edges. Spin–orbit coupling and zero-point motion are left out. Charged cells have Kumagai and Oba's correction, and vertical levels that of Gake et al., both in our own code, with the film's dielectric constants from perturbation theory in r²SCAN, at Γ in one to three of its cells.", "known_error": "In our tests, mostly on vacancies, H and main-group guests in oxides and nitrides, a site's thermodynamic level in HSE06 moved by 0.05 eV in VASP at the same structures (root mean square), by 0.2 in a cell four times as large, and by 0.2 with 60% more starts, which moved a mean of six sites by 0.1. Most hardly moved, and a few by 1 eV or more. Those starts moved HSE06's vertical levels by 0.4 eV, and formation energies in both HSE06 and r²SCAN by 0.2, apart from two sites in Si₃N₄. Where we compared them, HSE06's gaps of such cells lay from about 1.5 eV under measured ones (SiO₂ and AlN) to about 1 over (Nb₂O₅), so whether a level near an edge is in a real film's gap isn't settled.", "check_against_measurements": "In HSE06, eleven vertical levels in amorphous oxides were 0.9 eV from measured absorption, photoemission and detrapping energies (root mean square), which misses our bar of 0.6, though an absorption also has the attraction that these leave out. The error in a change was 1.2 eV, against 2.1 for predicting none. HSE06's thermodynamic levels in two silicate glasses failed against redox potentials in melts: under 80% of pairs were in order, and changes were worse than predicting none. A melt compensates each charge and these cells don't, and the errors follow the defect's charge, by about 1 eV for each unit.", "warnings": ["Some of these results are doubtful; see the notes after them."], "definitions": "A level is the Fermi level at which two relaxed charges are equal in energy, whatever barrier lies between them. A vertical level keeps the atoms of its first charge, and has no attraction between electron and hole. Each method's edges are its own highest filled and lowest empty levels of the same cell with nothing added. They can be tail states, and they and the film's own traps can lie on the miscoordinated atoms that a fast quench leaves. U is the level at which a charge gains an electron less that at which it loses one. A carrier counts as spread if under about half of it lies in a sphere of 15 atoms' volume. So small a cell can't hold a shallow, hydrogen-like state. A state with no unpaired electron is spin-restricted. Each method has its own state of each charge, which is the lowest that it found, except that one with a spread carrier has to be 0.7 eV lower to count. Charges that weren't tried can be lower, as the film itself can trap further carriers. A bond is any contact within 0.45 Å of the covalent radii's sum that no third atom bridges at over 80°. An atom's spin or share is that in its Voronoi cell.", "charges_tried": ["+2", "+1", "0"], "site": "2 of 6", "the_host_cells_atoms_by_number_of_bonds_in_r2scan": {"Al": {"4": 16, "5": 11, "6": 1}, "O": {"2": 30, "3": 38, "4": 2}, "Si": {"4": 13, "5": 1}}, "structure_before_relaxing_made_from_the_r2scan_host": {"lattice_angstrom": [[11.079, -0.088, 0.298], [-0.092, 10.997, 0.283], [0.301, 0.283, 11.0]], "positions_angstrom": {"Al1": [8.32, 9.48, 2.45], "Al2": [10.05, 2.22, 4.57], "Al3": [3.9, 4.94, 5.6], "Al4": [10.62, 6.99, 7.63], "Al5": [1.14, 9.15, 8.44], "Al6": [11.02, 3.93, 8.86], "Al7": [6.73, 7.76, 1.26], "Al8": [3.5, 9.99, 9.4], "Al9": [7.45, 3.25, 11.13], "Al10": [9.58, 10.1, 8.43], "Al11": [2.56, 9.08, 6.22], "Al12": [9.04, 7.84, 9.87], "Al13": [9.25, 2.22, 7.67], "Al14": [9.83, 6.77, 1.88], "Al15": [8.51, 3.86, 2.86], "Al16": [9.54, 1.32, 1.43], "Al17": [9.08, 5.54, 4.96], "Al18": [2.67, 10.23, 3.21], "Al19": [0.98, 4.23, 3.86], "Al20": [1.66, 1.98, 1.41], "Al21": [7.14, 1.62, 5.82], "Al22": [6.53, 9.28, 9.59], "Al23": [8.64, 0.31, 10.36], "Al24": [6.57, 4.61, 5.22], "Al25": [4.54, 7.04, 9.1], "Al26": [0.09, 7.11, 4.33], "Al27": [6.05, 2.32, 2.96], "Al28": [8.04, 5.15, 8.1], "O29": [1.95, 9.27, 10.18], "O30": [0.46, 5.68, 8.0], "O31": [9.19, 2.15, 3.0], "O32": [6.58, 2.79, 4.61], "O33": [3.12, 4.11, 4.31], "O34": [7.68, 5.02, 3.88], "O35": [10.85, 0.31, 4.79], "O36": [7.87, 5.13, 6.3], "O37": [8.77, 2.04, 11.02], "O38": [8.8, 9.84, 4.04], "O39": [9.01, 0.75, 8.56], "O40": [4.33, 9.93, 3.52], "O41": [2.69, 5.3, 6.7], "O42": [7.09, 3.27, 1.89], "O43": [9.29, 3.86, 8.23], "O44": [2.78, 7.23, 0.8], "O45": [4.39, 2.6, 2.6], "O46": [6.68, 2.18, 7.42], "O47": [2.12, 1.47, 8.75], "O48": [9.19, 9.67, 6.52], "O49": [2.08, 0.93, 2.95], "O50": [10.76, 4.17, 10.54], "O51": [5.41, 6.93, 7.6], "O52": [6.47, 0.67, 2.85], "O53": [2.1, 10.29, 4.94], "O54": [2.97, 2.56, 10.99], "O55": [4.42, 0.45, 9.49], "O56": [5.19, 3.97, 6.36], "O57": [4.92, 6.14, 10.51], "O58": [1.19, 8.13, 6.9], "O59": [0.13, 1.49, 0.96], "O60": [1.9, 1.23, 6.1], "O61": [2.02, 9.55, 1.78], "O62": [4.74, 0.02, 0.97], "O63": [0.26, 10.78, 8.01], "O64": [2.81, 6.72, 8.91], "O65": [0.75, 2.51, 4.41], "O66": [9.88, 6.75, 10.98], "O67": [11.14, 8.75, 4.73], "O68": [10.19, 6.49, 6.04], "O69": [4.82, 8.81, 9.49], "O70": [8.16, 4.76, 10.61], "O71": [8.91, 10.67, 1.36], "O72": [9.78, 6.63, 3.64], "O73": [10.52, 8.4, 8.78], "O74": [4.28, 3.05, 8.61], "O75": [5.27, 7.12, 1.75], "O76": [6.09, 2.35, 10.58], "O77": [10.08, 4.07, 4.4], "O78": [3.99, 8.23, 5.79], "O79": [9.46, 4.86, 1.74], "O80": [6.57, 9.38, 2.09], "O81": [3.86, 5.07, 1.9], "O82": [1.8, 3.55, 2.3], "O83": [0.22, 7.73, 1.23], "O84": [6.73, 8.28, 5.76], "O85": [7.4, 9.39, 8.09], "O86": [1.94, 4.03, 8.9], "O87": [8.38, 7.82, 1.85], "O88": [5.28, 6.05, 5.12], "O89": [7.28, 7.98, 10.51], "O90": [6.83, 10.92, 5.97], "O91": [6.76, 10.86, 10.44], "O92": [8.91, 6.65, 8.48], "O93": [9.09, 9.67, 10.1], "O94": [6.51, 4.49, 8.61], "O95": [1.26, 5.91, 4.01], "O96": [2.74, 9.84, 7.84], "O97": [8.93, 1.95, 5.95], "O98": [11.11, 2.34, 7.89], "Si99": [5.34, 7.43, 6.08], "Si100": [1.15, 1.21, 7.51], "Si101": [1.43, 0.9, 4.54], "Si102": [9.64, 5.13, 11.1], "Si103": [5.55, 0.85, 10.54], "Si104": [7.43, 9.55, 6.48], "Si105": [10.03, 9.82, 5.03], "Si106": [1.62, 8.35, 0.8], "Si107": [2.1, 5.53, 8.14], "Si108": [5.66, 3.39, 7.85], "Si109": [2.92, 2.74, 9.41], "Si110": [3.39, 3.83, 2.73], "Si111": [5.46, 10.49, 2.56], "Si112": [4.12, 6.33, 0.95]}}, "gap_in_hse06_ev": 5.74, "gap_in_r2scan_ev": 4.62, "levels": [{"charges": "+2/+1", "above_valence_edge_in_hse06_ev": 0.99, "below_conduction_edge_in_hse06_ev": 4.75, "above_valence_edge_in_r2scan_ev": -0.07}, {"charges": "+1/0", "above_valence_edge_in_hse06_ev": 0.95, "below_conduction_edge_in_hse06_ev": 4.8, "above_valence_edge_in_r2scan_ev": 0.25}, {"charges": "+2/0", "above_valence_edge_in_hse06_ev": 0.97, "below_conduction_edge_in_hse06_ev": 4.77, "above_valence_edge_in_r2scan_ev": 0.09}], "vertical_levels": [{"from_charge": "+1", "to_charge": "0", "above_valence_edge_in_hse06_ev": 3.57, "below_conduction_edge_in_hse06_ev": 2.18}], "u_by_charge_in_hse06_ev": {"+1": -0.05}, "states_in_hse06": [{"charge": "+2", "unpaired_electrons": 0, "carriers": "bound", "lowest_of_the_charges_tried_at_fermi_levels": "below 0.97 eV", "correction_included_in_hse06_ev": 0.88, "new_bonds_between_anions": ["O72–O95 at 1.48 Å"], "trapped_pairs": [{"what": "two holes, in a new bond", "mainly_on": [{"atom": "O72", "bonds": "O at 1.48, Al at 1.89, Al at 1.96, Al at 2.31 Å"}, {"atom": "O95", "bonds": "O at 1.48, Al at 1.85, Al at 1.91 Å"}]}], "unpaired_electrons_tried_in_either_method": [0], "starts": {"HSE06": 2, "r²SCAN": 26}, "largest_force_ev_per_angstrom": 0.014, "relaxed_positions_of_atoms_that_moved_over_0.15_angstrom": {"Al4": [10.54, 6.87, 7.68], "Al5": [1.05, 9.37, 8.75], "Al7": [6.93, 7.69, 1.37], "Al10": [9.47, 10.2, 8.35], "Al14": [10.07, 6.77, 1.8], "Al17": [9.15, 5.33, 5.21], "Al26": [0.22, 7.42, 4.76], "Al28": [7.99, 5.12, 8.27], "O29": [2.05, 9.42, 10.25], "O31": [9.23, 2.29, 3.03], "O33": [2.85, 4.55, 4.22], "O34": [7.86, 5.04, 4.0], "O36": [7.86, 5.02, 6.43], "O38": [8.6, 10.18, 4.07], "O44": [3.22, 7.64, 0.79], "O45": [4.35, 2.92, 2.79], "O52": [6.32, 0.71, 2.78], "O55": [4.5, 0.38, 9.37], "O58": [1.18, 7.83, 6.17], "O61": [1.87, 9.58, 1.89], "O62": [4.74, -0.13, 0.87], "O67": [10.79, 8.84, 4.42], "O68": [10.02, 6.59, 6.04], "O69": [4.9, 8.78, 9.33], "O72": [10.46, 6.34, 3.6], "O73": [10.74, 8.27, 8.72], "O75": [5.59, 6.79, 1.81], "O77": [10.28, 4.05, 4.75], "O81": [3.56, 5.25, 1.72], "O83": [0.5, 7.53, 1.03], "O87": [8.6, 7.8, 2.09], "O89": [7.44, 8.06, 10.61], "O93": [9.3, 9.69, 10.04], "O95": [0.77, 6.06, 3.64], "O96": [2.57, 9.6, 7.83], "Si105": [9.88, 9.98, 4.97], "Si106": [1.8, 8.42, 0.82], "Si110": [3.26, 4.06, 2.67], "Si112": [4.3, 6.42, 0.92]}}, {"charge": "+1", "unpaired_electrons": 1, "carriers": "bound", "correction_included_in_hse06_ev": 0.15, "atoms_with_most_spin": [{"atom": "O95", "spin": 0.59, "bonds": "Al at 1.78, Al at 1.79 Å"}, {"atom": "O72", "spin": 0.39, "bonds": "Al at 1.80, Al at 1.88, Al at 1.91 Å"}], "other_minima": [{"uncorrected_energy_over_this_in_hse06_ev": 0.25, "unpaired_electrons": 1}, {"uncorrected_energy_over_this_in_hse06_ev": 0.83, "unpaired_electrons": 1}, {"uncorrected_energy_over_this_in_hse06_ev": 0.92, "unpaired_electrons": 1}], "unpaired_electrons_tried_in_either_method": [1], "starts": {"HSE06": 6, "r²SCAN": 7}, "largest_force_ev_per_angstrom": 0.013, "relaxed_positions_of_atoms_that_moved_over_0.15_angstrom": {"Al5": [1.02, 9.42, 8.82], "Al7": [6.89, 7.7, 1.32], "Al10": [9.42, 10.27, 8.32], "Al11": [2.43, 8.96, 6.2], "Al13": [8.92, 2.32, 7.66], "Al14": [10.0, 6.76, 1.9], "Al26": [0.17, 7.32, 4.69], "O29": [2.03, 9.45, 10.31], "O33": [2.98, 4.32, 4.25], "O38": [8.6, 10.09, 4.08], "O44": [3.12, 7.58, 0.81], "O45": [4.36, 2.8, 2.61], "O46": [6.85, 2.32, 7.4], "O58": [1.07, 7.83, 6.24], "O61": [1.88, 9.58, 1.93], "O67": [10.89, 8.86, 4.5], "O68": [10.02, 6.54, 6.08], "O72": [10.11, 6.51, 3.67], "O73": [10.8, 8.24, 8.83], "O75": [5.53, 6.84, 1.78], "O81": [3.59, 5.22, 1.8], "O83": [0.43, 7.57, 1.11], "O87": [8.52, 7.83, 2.03], "O89": [7.42, 8.05, 10.56], "O90": [6.7, 10.98, 6.05], "O93": [9.26, 9.7, 9.99], "O95": [1.07, 5.97, 3.92], "O96": [2.53, 9.61, 7.88], "Si105": [9.9, 9.96, 4.98], "Si106": [1.74, 8.41, 0.87], "Si110": [3.3, 3.96, 2.67]}}, {"charge": "0", "unpaired_electrons": 0, "lowest_of_the_charges_tried_at_fermi_levels": "above 0.97 eV", "other_minima": [{"uncorrected_energy_over_this_in_hse06_ev": 0.51, "unpaired_electrons": 0}], "unpaired_electrons_tried_in_either_method": [0], "starts": {"HSE06": 2, "r²SCAN": 4}, "largest_force_ev_per_angstrom": 0.041}], "notes_on_the_results": {"warnings": ["HSE06 often shares a hole between two O in silica, as at five of our six sites of Al there, where spin resonance finds it on one."]}}